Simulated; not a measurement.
{"formula": "Sr2PtP3", "space_group": "Fmmm", "property": "relaxed structure and formation energy", "method": {"name": "r²SCAN", "program": "dft", "known_error": "On compounds other than oxides and halides in our tests, it missed measured formation enthalpies by 0.06 eV per atom and volumes by 1.6% on average. Its competing phases and elements may have used any of our builds. Put on one zero, their energies agreed within 0.13 meV per atom in nine of ten, but about one magnetic run in fifty ended in another state."}, "notes": ["A learned potential took the relaxation's first steps, and DFT finished it. No distortion of lower symmetry was looked for, except any that an order of spins or orbitals brings, so the crystal may be unstable against one.", "The values with spin–orbit coupling rest on a further run, with no atom moved. All the others leave it out.", "The hull is built from a list of measured and predicted phases of these elements, in the same method. Most of those were relaxed by a learned potential and then loosely by DFT, which in a few left the potential's cell as it was.", "In our tests the cohesive energies of 22 transition metals missed by 0.4 eV per atom on average, and a compound carries its elements' errors in proportion.", "The states at the Fermi level are averaged over about 0.1 eV.", "A label such as Sr1 counts that element's sites, in the structure's order.", "The formation energy is relative to fcc Sr (ferromagnetic in r²SCAN, unlike the real metal; the moments lower that metal by about 8 meV per Sr atom), fcc Pt and black P (measured enthalpies usually start from red P or else from white P, which lies higher).", "Our list of phases has no other structure of this formula, so none was compared."], "values": {"formation_energy_eV_per_atom": -1.026, "energy_above_hull_meV_per_atom": 114, "cohesive_energy_eV_per_atom": 4.26, "band_gap_eV": 0.0, "states_at_fermi_level_per_eV_per_atom": 0.33, "unenhanced_sommerfeld_coefficient_mJ_per_K2_per_mol_of_atoms": 0.79, "density_g_per_cm3": 5.73, "volume_Å3_per_atom": 22.38, "magnetic_order": "none", "formation_energy_with_spin_orbit_eV_per_atom": -1.016, "band_gap_with_spin_orbit_eV": 0.0, "states_at_fermi_level_with_spin_orbit_per_eV_per_atom": 0.33, "dimensions_of_bonding": 3, "is_polar": false, "nearest_neighbours_Å": {"P–P": 2.19, "Pt–P": 2.3, "Sr–P": 2.99}, "neighbours": {"Sr1": "8 P (4 at 3.21 and 4 at 3.38 Å) and 4 Pt at 3.30 Å", "Sr2": "10 P (2 at 2.99, 4 at 3.24 and 4 at 3.43 Å) and 2 Pt at 3.32 Å", "Pt": "3 P (1 at 2.30 and 2 at 2.35 Å) [PtP₃ trigonal plane]", "P1": "1 Pt at 2.30 Å, 2 P at 2.72 Å and 6 Sr (2 at 2.99 and 4 at 3.38 Å)", "P2": "2 P at 2.19 and 2.72 Å, 1 Pt at 2.35 Å and 6 Sr (2 at 3.21, 2 at 3.24 and 2 at 3.43 Å)"}, "lowest_mixture_of_other_formulas": [{"formula": "SrP", "space_group": "P-62m", "share_of_atoms": 0.5, "formation_energy_eV_per_atom": -1.251, "structure_is_from": "the Materials Project"}, {"formula": "PtP2", "space_group": "Pa-3", "share_of_atoms": 0.25, "formation_energy_eV_per_atom": -0.794, "structure_is_from": "the Materials Project"}, {"formula": "SrPtP", "space_group": "P2_13", "share_of_atoms": 0.25, "formation_energy_eV_per_atom": -1.261, "structure_is_by_analogy": true}], "energy_above_that_mixture_meV_per_atom": 114}, "structure": {"cell": {"a": 8.785, "b": 8.943, "c": 13.67}, "sites": [["Sr", "8f", 0.25, 0.25, 0.25], ["Sr", "8g", 0.2356, 0, 0], ["Pt", "8i", 0, 0, 0.3261], ["P", "8i", 0, 0, 0.1581], ["P", "16m", 0, 0.2204, 0.42]], "relaxed_in": "r²SCAN", "before_relaxation": {"source": "a calculated one from the Alexandria database", "space_group": "Fmmm", "cell": {"a": 8.843, "b": 8.954, "c": 13.657}, "sites": [["Sr", "8f", 0.25, 0.25, 0.25], ["Sr", "8g", 0.2384, 0, 0], ["Pt", "8i", 0, 0, 0.3258], ["P", "8i", 0, 0, 0.1556], ["P", "16m", 0, 0.2244, 0.4189]]}}, "notes_on_the_results": {"notes": ["Through its 8 P, Sr1 shares faces with 6 Sr, edges with 6 Sr and 4 Pt, and corners with 8 Sr. Through its 10 P, Sr2 shares faces with 8 Sr, edges with 8 Sr and 2 Pt, and corners with 4 Sr and 6 Pt. Through its 3 P, Pt shares edges with 6 Sr, and corners with 6 Sr.", "No moments survive from a start with parallel spins."]}, "run_times": {"relaxation_and_ground_state": ["The learned potential PET-MAD, first guess at the structure, which DFT may not use (12 atoms): 11 s on 4 vCPUs (Intel Xeon).", "r²SCAN single point, 3 runs (12 atoms): from 9 s (32 k-points, spin-polarised) to 26 s (128 k-points, spin-polarised, light settings) on 4 vCPUs, summing to 51 s.", "r²SCAN single point (12 atoms, 360 k-points): 8 s on 16 vCPUs (AMD EPYC).", "r²SCAN relaxation (12 atoms, 147 k-points, 6 steps): 12 s on 16 vCPUs (Intel Xeon).", "r²SCAN single point with band energies (12 atoms, 192 k-points, bands at 136 k-points): 10 s on 16 vCPUs (AMD EPYC).", "r²SCAN single point with density of states (12 atoms, 75 k-points, 600-point k-mesh for the density of states): 9 s on 16 vCPUs (AMD EPYC).", "r²SCAN+SOC single point with density of states (12 atoms, 75 k-points, 600-point k-mesh for the density of states): 36 s on 16 vCPUs (Intel Xeon).", "Together these used 24 vCPU-minutes."]}}